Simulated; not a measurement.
{"molecule": "Ir(C5Me5)", "what": "How (pentamethylcyclopentadienyl)iridium ionises, takes up an electron and breaks into ions, in the gas", "formula": "C10H15Ir", "ligands": {"C5Me5": "pentamethylcyclopentadienyl"}, "about": "Each species is calculated as one molecule in vacuum, in its lowest form found. Molecules are chosen to fill series, and some have never been made.", "series": ["The ions of M(C5Me5), in the gas", "The ions of IrX, in the gas", "The ions of Ir(C5Me5)(C2H4)ₙ, in the gas", "The ions of Ir(C5Me5)(CO)ₙ, in the gas", "Ions by the loss of C5Me5 from M(C5Me5), in the gas", "Ions by the loss of X from IrX, in the gas", "Ions by the loss of C5Me5 from Ir(C5Me5)(C2H4)ₙ, in the gas", "Ions by the loss of C5Me5 from Ir(C5Me5)(CO)ₙ, in the gas"], "method": {"program": "PySCF 2.15.1, with density fitting. Our own code converges most of its orbitals, by direct minimisation, moves the atoms, and does some of its sums in a faster order.", "structures": "Relaxed in ωB97X-D3(BJ) and def2-TZVP (def2-SVP on C and H past 12 atoms), with core potentials beyond Kr, and with diffuse s and p functions for an anion. Differences of its forces gave the harmonic vibrations. Hirshfeld's charges and spins rest on spherical, spin-restricted Hartree–Fock atoms in their ground configurations, with fractional fillings.", "search": "A neutral's shapes, conformers and spins were searched with the learned potential OrbMol-v2, and then with DFT. Each ion was relaxed in its likely spins, first in def2-SVP, from the neutral's structure, from forms that the potential proposed and, with up to 8 atoms, from stretched and bent ones. It's the lowest form that any start reached, even if its bonds changed. Other isomers weren't searched for, and may lie lower.", "energies": "Differences of single points on those structures, with all electrons and scalar relativity (X2C), in x2c-TZVPPall with diffuse s, p and d functions (on H, x2c-TZVPall with a diffuse s). Each electronic state is the lowest found in ωB97X-D3(BJ), and the other methods start from it. Open shells are unrestricted, and so is a singlet where that was found to lower it. The main method is ωB97M-V, whose VV10 term is added after convergence, and B2GP-PLYP is a double hybrid. Each species has the spin that is lowest in ωB97M-V, unless all three other functionals put another lower. PBE0, and r²SCAN more so, tend to spread a hole or an extra electron too widely, which makes such ions too stable. An anion counts only if it holds its electron, in ωB97M-V and at its own structure, since the energy of one that doesn't depends on the basis.", "shared_terms": "Every method's value includes the same spin–orbit shift, from two-component X2C with Boettger's screening, in a split-valence basis, with 30% exact and 70% non-collinear Slater exchange, whose spin part is scaled where a transition metal's spin would otherwise change. In tests that scaling itself lowered a state by up to 0.14 eV (2% of an ionisation energy), and which states had it isn't recorded. The shift can also miss much of a degenerate level's lowering, which matters most in small radicals of heavy metals. Adiabatic values and thresholds are for 0 K, with the same unscaled zero-point energies. Vertical ones have none. An affinity is positive where the anion lies below the neutral.", "neutrals_whose_search_was_refined_in_PBE0-D3(BJ)_in_dft": ["Ir(C5Me5)", "C5Me5"]}, "checks_against_measurements": ["On 24 measured vertical ionisation energies of transition metals' compounds (d⁰ and d¹⁰ halides and oxides, metallocenes and two carbonyls), ωB97M-V is off by a mean of 0.22 eV (2.3%), which passes the limit of 5% that was set beforehand, as do its trends. It had no case like this one, so this counts as unchecked.", "On 23 measured adiabatic ionisation energies of transition metals' compounds (small oxides, carbonyls, Cp compounds and three monofluorides), ωB97M-V is off by a mean of 0.22 eV (2.9%), which passes the limit of 5% that was set beforehand, as do its trends. It had no case like this one, so this counts as unchecked.", "On 36 measured adiabatic electron affinities of transition metals' compounds (mostly oxides and carbonyls, with only two halides), ωB97M-V is off by a mean of 0.20 eV (9.8%), which passes the limit of 12% that was set beforehand, as do its trends. It had no case like this one, so this counts as unchecked.", "On 14 measured vertical detachment energies (two thirds of them of metal halides' closed-shell anions), ωB97M-V is off by a mean of 0.13 eV (2.7%), but that is too few to judge. It gave no value for 1 more. Its mean signed error is -2.0%, and its largest is 0.22 eV. Its differences between related molecules are 17% off, and 5 of the 5 that are clearly not zero have the right sign. The other methods' mean errors are PBE0-D3(BJ) 11.1% on 14, r²SCAN-D4 15.0% on 14, B2GP-PLYP-D3(BJ) 5.4% on 14, CCSD(T) 1.2% on 14.", "On 16 measured thresholds of dissociative ionisation (of halomethanes, three hydrides and three carbonyls), ωB97M-V is off by a mean of 0.25 eV (2.1%), which passes the limit of 3% that was set beforehand, as do its trends. It had no case like this one, so this counts as unchecked.", "Vertical affinities and the other thresholds have no check of their own."], "check_of_the_search": "120 of these molecules, of up to 25 atoms, were drawn at random and calculated again from other starts, with twice the search. Of 63 main-group ones, 59 kept their ionisation energies and adiabatic affinity within 0.05 eV (about 0.5% of an ionisation energy), and in 1 a value changed by over 0.2 eV or only one search found the ion. Of 57 with a transition metal, 54 kept their ionisation energies and adiabatic affinity within 0.05 eV (about 0.5% of an ionisation energy), and in none a value changed by over 0.2 eV or only one search found the ion.", "check_in_a_second_code": "Psi4 1.11 repeated ωB97M-V's single points for 56 small molecules drawn at random, from its own first guess and with no search for the electronic state. Of 99 adiabatic ionisation energies and affinities, 88 agree within 0.02 eV (about 0.2% of an ionisation energy, or 1% of an affinity), and 9 differ by over 0.1 eV. In 8 of those Psi4's total energies are the higher, as they would be if it stopped in a higher state. The median difference is 0.3 meV. ", "doubts": ["Some of these results are doubtful; see the notes after them."], "ionisation": {"vertical_ionisation_energy": {"eV": {"ωB97M-V": 5.78, "PBE0-D3(BJ)": 5.75, "r²SCAN-D4": 5.78, "B2GP-PLYP-D3(BJ)": 5.7}, "agreement": "They agree on its sign, and span 0.08 eV (1% of ωB97M-V's).", "of_which_eV": {"spin–orbit": -0.02}}, "adiabatic_ionisation_energy": {"eV": {"ωB97M-V": 5.66, "PBE0-D3(BJ)": 5.64, "r²SCAN-D4": 5.72, "B2GP-PLYP-D3(BJ)": 5.58}, "agreement": "They agree on its sign, and span 0.14 eV (2% of ωB97M-V's).", "of_which_eV": {"zero-point": 0.03, "spin–orbit": 0.04}}, "the_ion's_relaxation_from_the_neutral's_structure_in_ωB97M-V_eV": -0.23, "the_orbital_that_is_emptied_in_ωB97M-V": {"percent_on": {"Ir 5d": 45, "C 2p": 44, "H 1s": 5, "beyond the free atoms' filled and partly filled shells": 6}, "rms_radius_Å": 1.9, "without_that_electron_it_is_a": "doublet"}}, "attachment": {"vertical_electron_affinity": {"eV": {"ωB97M-V": 0.74, "PBE0-D3(BJ)": 0.73, "r²SCAN-D4": 0.79, "B2GP-PLYP-D3(BJ)": 0.73}, "agreement": "They agree on its sign, and span 0.06 eV (8% of ωB97M-V's).", "of_which_eV": {"spin–orbit": -0.08}}, "adiabatic_electron_affinity": {"eV": {"ωB97M-V": 0.89, "PBE0-D3(BJ)": 0.85, "r²SCAN-D4": 0.91, "B2GP-PLYP-D3(BJ)": 0.85}, "agreement": "They agree on its sign, and span 0.06 eV (7% of ωB97M-V's).", "of_which_eV": {"zero-point": 0.03, "spin–orbit": -0.1}}, "anion's_vertical_detachment_energy": {"eV": {"ωB97M-V": 0.94, "PBE0-D3(BJ)": 0.95, "r²SCAN-D4": 0.99, "B2GP-PLYP-D3(BJ)": 0.96}, "agreement": "They agree on its sign, and span 0.05 eV (5% of ωB97M-V's).", "of_which_eV": {"spin–orbit": -0.24}}, "the_ion's_relaxation_from_the_neutral's_structure_in_ωB97M-V_eV": -0.15, "the_extra_electron's_orbital_in_the_relaxed_anion_in_ωB97M-V": {"percent_on": {"Ir 6s": 52, "Ir 5d": 19, "C 2p": 14, "beyond the free atoms' filled and partly filled shells": 13}, "rms_radius_Å": 2.1, "without_that_electron_it_is_a": "triplet"}}, "breaking": {"a_threshold_is": "The least energy that an electron has to bring, for two parts at rest in their lowest forms. An ion can appear later than that, since no barrier or rate of breaking is calculated, and attachment happens only at the molecule's resonances, which aren't calculated either. A negative threshold means that the step gives out energy. To break a bond into neutrals or an ion pair, an electron usually has to excite the molecule first, which can take several eV more than the energy given. Only the breaks that are listed were calculated, and another, such as one within a ligand or the loss of H2 or HX, may need less.", "breaks": [{"parts": [{"species": "Ir", "name": "iridium atom", "spins": {"Ir": "quartet", "Ir⁺": "quintet", "Ir⁻": "triplet"}, "in_ωB97M-V_eV": {"adiabatic ionisation energy": 8.86, "adiabatic electron affinity": 1.39}}, {"species": "C5Me5", "name": "pentamethylcyclopentadienyl radical", "spins": {"C5Me5": "doublet", "C5Me5⁺": "triplet", "C5Me5⁻": "singlet"}, "in_ωB97M-V_eV": {"adiabatic ionisation energy": 6.84, "adiabatic electron affinity": 1.26}}], "thresholds": [{"bond dissociation energy at 0 K": "Ir(C5Me5) → Ir + C5Me5", "eV": {"ωB97M-V": 2.97, "PBE0-D3(BJ)": 3.01, "r²SCAN-D4": 3.21, "B2GP-PLYP-D3(BJ)": 3.37}, "agreement": "They agree on its sign, and span 0.40 eV (13% of ωB97M-V's).", "of_which_eV": {"zero-point": -0.08, "spin–orbit": -0.3}}, {"dissociative ionisation": "e⁻ + Ir(C5Me5) → Ir⁺ + C5Me5 + 2 e⁻", "eV": {"ωB97M-V": 11.83, "PBE0-D3(BJ)": 11.86, "r²SCAN-D4": 12.05, "B2GP-PLYP-D3(BJ)": 12.18}, "agreement": "They agree on its sign, and span 0.35 eV (3% of ωB97M-V's).", "of_which_eV": {"zero-point": -0.08, "spin–orbit": -0.24}, "dissociation_energy_of_Ir(C5Me5)⁺_into_these_in_ωB97M-V_eV": 6.18}, {"dissociative ionisation": "e⁻ + Ir(C5Me5) → Ir + C5Me5⁺ + 2 e⁻", "eV": {"ωB97M-V": 9.81, "PBE0-D3(BJ)": 9.71, "r²SCAN-D4": 9.82, "B2GP-PLYP-D3(BJ)": 10.08}, "agreement": "They agree on its sign, and span 0.37 eV (4% of ωB97M-V's).", "of_which_eV": {"zero-point": -0.06, "spin–orbit": -0.3}, "dissociation_energy_of_Ir(C5Me5)⁺_into_these_in_ωB97M-V_eV": 4.16}, {"dissociative attachment": "e⁻ + Ir(C5Me5) → Ir⁻ + C5Me5", "eV": {"ωB97M-V": 1.58, "PBE0-D3(BJ)": 1.6, "r²SCAN-D4": 1.62, "B2GP-PLYP-D3(BJ)": 1.87}, "agreement": "They agree on its sign, and span 0.29 eV (18% of ωB97M-V's).", "of_which_eV": {"zero-point": -0.08, "spin–orbit": -0.08}, "dissociation_energy_of_Ir(C5Me5)⁻_into_these_in_ωB97M-V_eV": 2.47}, {"dissociative attachment": "e⁻ + Ir(C5Me5) → Ir + C5Me5⁻", "eV": {"ωB97M-V": 1.71, "PBE0-D3(BJ)": 1.81, "r²SCAN-D4": 2.06, "B2GP-PLYP-D3(BJ)": 2.05}, "agreement": "They agree on its sign, and span 0.35 eV (20% of ωB97M-V's).", "of_which_eV": {"zero-point": -0.13, "spin–orbit": -0.3}, "dissociation_energy_of_Ir(C5Me5)⁻_into_these_in_ωB97M-V_eV": 2.6}, {"ion pair": "e⁻ + Ir(C5Me5) → Ir⁻ + C5Me5⁺ + e⁻", "eV": {"ωB97M-V": 8.42, "PBE0-D3(BJ)": 8.3, "r²SCAN-D4": 8.23, "B2GP-PLYP-D3(BJ)": 8.58}, "agreement": "They agree on its sign, and span 0.35 eV (4% of ωB97M-V's).", "of_which_eV": {"zero-point": -0.06, "spin–orbit": -0.08}}]}], "notes": ["In ωB97M-V the lowest dissociative ionisation here is e⁻ + Ir(C5Me5) → Ir + C5Me5⁺ + 2 e⁻, at 9.81 eV. It's the lowest in the other methods too.", "In ωB97M-V the lowest dissociative attachment here is e⁻ + Ir(C5Me5) → Ir⁻ + C5Me5, at 1.58 eV. It's the lowest in the other methods too."]}, "structures": [{"species": "Ir(C5Me5)", "spin": "triplet", "⟨S²⟩_in_ωB97M-V": 2.02, "spins_relaxed": ["singlet", "triplet"], "electronic_energies_of_other_low_spins_over_this_one_eV": {"singlet": {"ωB97M-V": 0.21, "PBE0-D3(BJ)": 0.12, "r²SCAN-D4": 0.12, "B2GP-PLYP-D3(BJ)": -0.15}}, "in_ωB97X-D3(BJ)": {"parts": [{"part": "Ir", "count": 1, "Hirshfeld_charge_e": -0.03, "Hirshfeld_spin": 1.6}, {"part": "C5Me5", "count": 1, "distances_Å": {"Ir–C": [2.092, 2.11, 2.255, 2.269, 2.308]}, "Hirshfeld_charge_e": 0.03, "Hirshfeld_spin": 0.4}], "zero_point_energy_eV": 6.041, "atoms_Å": "Ir 0.000 0.000 0.000; C 0.434 -1.337 3.127; C 0.748 -0.223 2.172; C -0.008 0.990 2.041; C -1.187 1.393 2.877; C 0.591 1.767 0.989; C 0.232 3.171 0.603; C 1.757 1.021 0.495; C 2.781 1.547 -0.466; C 1.856 -0.198 1.266; C 2.950 -1.219 1.164; H 0.917 -1.165 4.105; H 0.790 -2.304 2.745; H -0.649 -1.421 3.302; H -1.787 0.521 3.174; H -0.864 1.905 3.800; H -1.848 2.079 2.328; H 0.785 3.899 1.222; H 0.475 3.366 -0.450; H -0.843 3.357 0.737; H 3.285 0.727 -0.997; H 3.549 2.134 0.068; H 2.317 2.198 -1.219; H 2.581 -2.228 1.397; H 3.375 -1.247 0.151; H 3.771 -0.993 1.868"}}, {"species": "Ir(C5Me5)⁺", "spin": "doublet", "⟨S²⟩_in_ωB97M-V": 0.76, "spins_relaxed": ["doublet", "quartet"], "starts_relaxed": {"by the learned potential": 22, "by DFT": 3}, "in_ωB97X-D3(BJ)": {"parts": [{"part": "Ir", "count": 1, "Hirshfeld_charge_e": 0.38, "Hirshfeld_spin": 0.73}, {"part": "C5Me5", "count": 1, "distances_Å": {"Ir–C": [2.087, 2.087, 2.132, 2.246, 2.246]}, "Hirshfeld_charge_e": 0.62, "Hirshfeld_spin": 0.27}], "zero_point_energy_eV": 6.074, "atoms_Å": "Ir 0.000 0.000 0.000; C 0.406 -1.299 3.095; C 0.660 -0.177 2.140; C -0.070 1.019 2.000; C -1.274 1.452 2.774; C 0.547 1.797 0.911; C 0.093 3.153 0.474; C 1.751 1.123 0.469; C 2.798 1.654 -0.458; C 1.742 -0.162 1.139; C 2.771 -1.236 0.983; H 1.117 -1.240 3.936; H 0.546 -2.278 2.615; H -0.611 -1.259 3.508; H -1.751 0.609 3.290; H -0.979 2.194 3.534; H -2.022 1.927 2.124; H 0.507 3.913 1.156; H 0.437 3.385 -0.543; H -1.002 3.239 0.502; H 3.294 0.845 -1.011; H 3.567 2.189 0.124; H 2.373 2.358 -1.185; H 2.338 -2.234 1.141; H 3.236 -1.208 -0.011; H 3.564 -1.092 1.735"}}, {"species": "Ir(C5Me5)⁻", "spin": "quartet", "⟨S²⟩_in_ωB97M-V": 3.76, "spins_relaxed": ["doublet", "quartet"], "electronic_energies_of_other_low_spins_over_this_one_eV": {"doublet": {"ωB97M-V": 0.66, "PBE0-D3(BJ)": 0.54, "r²SCAN-D4": 0.47, "B2GP-PLYP-D3(BJ)": 0.65}}, "starts_relaxed": {"by the learned potential": 28, "by DFT": 4}, "in_ωB97X-D3(BJ)": {"parts": [{"part": "Ir", "count": 1, "Hirshfeld_charge_e": -0.4, "Hirshfeld_spin": 2.48}, {"part": "C5Me5", "count": 1, "distances_Å": {"Ir–C": [2.239, 2.239, 2.239, 2.24, 2.24]}, "Hirshfeld_charge_e": -0.59, "Hirshfeld_spin": 0.51}], "zero_point_energy_eV": 6.013, "atoms_Å": "Ir 0.000 0.000 0.000; C -2.956 1.538 0.504; C -1.901 0.601 1.020; C -0.789 0.963 1.862; C -0.486 2.341 2.376; C -0.094 -0.246 2.224; C 1.059 -0.345 3.181; C -0.776 -1.355 1.606; C -0.455 -2.808 1.807; C -1.893 -0.831 0.862; C -2.939 -1.645 0.154; H -3.794 1.655 1.220; H -2.537 2.537 0.311; H -3.375 1.175 -0.447; H 0.592 2.466 2.558; H -1.017 2.557 3.324; H -0.780 3.109 1.644; H 0.720 -0.461 4.230; H 1.692 0.555 3.131; H 1.701 -1.205 2.939; H -0.742 -3.401 0.925; H 0.625 -2.957 1.959; H -0.982 -3.232 2.685; H -3.773 -1.924 0.828; H -2.508 -2.574 -0.251; H -3.364 -1.089 -0.695"}}], "notes_on_the_results": {"doubts": ["The spin–orbit shift, which is only rough for a transition metal's ions, is 0.30 eV for e⁻ + Ir(C5Me5) → Ir + C5Me5⁺ + 2 e⁻ (and over 0.3 eV for 2 more thresholds).", "The methods disagree on the spin of Ir(C5Me5): the singlet is lower in B2GP-PLYP-D3(BJ), by up to 0.15 eV. The relaxed Ir(C5Me5) is taken as the triplet in every method.", "The methods disagree on the spin of Ir⁺: the triplet is lower in ωB97M-V, by up to 0.13 eV. The relaxed Ir⁺ is taken as the quintet in every method."]}, "run_times": ["ωB97X-D3(BJ) relaxations of a neutral species, with its vibrations, and its single points in four functionals and with spin–orbit coupling, and its ions at that structure, its Hartree–Fock orbitals and its dipole in small fields, in PySCF (26 atoms): 3,045 s on 16 vCPUs (AMD EPYC).", "search over the ions' shapes, conformers and spins, with the learned potential OrbMol-v2, 2 runs (25 to 26 atoms): 131 to 185 s each on 4 vCPUs (AMD EPYC).", "ωB97X-D3(BJ) relaxations of a cation, with its vibrations, and its single points in four functionals and with spin–orbit coupling, in PySCF (26 atoms): 1,542 s on 16 vCPUs (AMD EPYC).", "ωB97X-D3(BJ) relaxations of an anion, with its vibrations, and its single points in four functionals and with spin–orbit coupling, in PySCF (26 atoms): 4,550 s on 16 vCPUs (AMD EPYC).", "ωB97X-D3(BJ) relaxations of a neutral species, with its vibrations, and its single points in four functionals and with spin–orbit coupling, and its ions at that structure, its Hartree–Fock orbitals and its dipole in small fields, in PySCF (1 atoms): 168 s on 4 vCPUs (AMD EPYC).", "ωB97X-D3(BJ) relaxations of a cation, with its vibrations, and its single points in four functionals and with spin–orbit coupling, in PySCF (1 atoms): 110 s on 4 vCPUs (AMD EPYC).", "ωB97X-D3(BJ) relaxations of an anion, with its vibrations, and its single points in four functionals and with spin–orbit coupling, in PySCF (1 atoms): 156 s on 4 vCPUs (Intel Xeon).", "ωB97X-D3(BJ) relaxations of a neutral species, with its vibrations, and its single points in four functionals and with spin–orbit coupling, and its ions at that structure, its Hartree–Fock orbitals and its dipole in small fields, in PySCF (25 atoms): 2,127 s on 8 vCPUs (AMD EPYC).", "ωB97X-D3(BJ) relaxations of a cation, with its vibrations, and its single points in four functionals and with spin–orbit coupling, in PySCF (25 atoms): 1,708 s on 8 vCPUs (AMD EPYC).", "ωB97X-D3(BJ) relaxations of an anion, with its vibrations, and its single points in four functionals and with spin–orbit coupling, in PySCF (25 atoms): 1,566 s on 8 vCPUs (AMD EPYC)."]}